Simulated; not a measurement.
{"formula": "MnRhAs2", "space_group": "P-3m1", "property": "plasma frequency and Fermi velocity", "method": {"name": "r²SCAN", "program": "The DFT code and BoltzTraP2 26.3.1", "known_error": "In our tests on 28 metals, its plasma frequencies missed the measured ones by 13% in the median and were mostly too high, most of all in the magnets Fe and FeSn, at 1.7 and 2.6 times the measured."}, "notes": ["BoltzTraP2 interpolated the bands from 846 irreducible k-points. The sums over the Fermi surface are at 300 K, without spin–orbit coupling. The plasma frequency is Drude's, unscreened. All electrons are taken to have one mean free path λ, which isn't calculated. Correlations that make electrons heavier are left out.", "These are the figures of the magnetic order that is given, and can change much with that order.", "The remaining notes are on the crystal's structure and ground state.", "r²SCAN can give a metal moments that are too large, or that the real one lacks, and can choose the wrong order."], "caution": "The crystal's structure or ground state is in some doubt; see the notes after the results.", "structure": {"cell": {"a": 3.823, "c": 5.393}, "sites": [["Mn", "1a", 0, 0, 0], ["Rh", "1b", 0, 0, 0.5], ["As", "2d", "1/3", "2/3", 0.2717]], "relaxed_in": "r²SCAN", "starting_structure": "a calculated one from the Open Quantum Materials Database"}, "values": {"plasma_frequency_eV": 4.78, "rms_fermi_velocity_1e5_m_per_s": 6.55, "resistivity_times_mean_free_path_1e-16_ohm_m2": 15.4, "lowest_plasma_frequency_eV": 4.39, "highest_plasma_frequency_eV": 4.96, "resistivity_times_mean_free_path_along_best_axis_1e-16_ohm_m2": 14.4, "resistivity_times_mean_free_path_along_worst_axis_1e-16_ohm_m2": 17.8, "spin_polarisation_of_current_percent": 55}, "ground_state": {"method": "r²SCAN", "program": "dft", "energy_above_hull_meV_per_atom": 57, "magnetic_order": "ferromagnetic", "kind_of_order_is_decided_in_this_method": false}, "notes_on_the_results": {"notes": ["The plasma frequency is 4.96 eV in the ab plane and 4.39 along c, with a root mean square of 4.78.", "The resistivity times λ is 14.4 × 10⁻¹⁶ Ω m² in the ab plane and 17.8 along c, with a harmonic mean of 15.4.", "The mean plasma frequency is 4.20 eV for the majority spin and 2.28 eV for the minority spin, which add in squares. In these sums the two spins have 0.29 and 0.06 states per eV and atom, with root-mean-square velocities of 6.33 and 7.48 × 10⁵ m/s. With one relaxation time, the current's spin polarisation is 55%, in favour of the majority spin.", "The remaining notes are on the crystal's structure and ground state.", "The crystal's relaxation moved far from the starting structure.", "The crystal's relaxation began in space group P2_1/m with 8 atoms in the primitive cell, and ended within 0.03 Å of the higher symmetry of space group P-3m1.", "The magnetic order is undecided, since the lowest states are too close to rank with confidence."]}, "run_times": {"this_property": ["r²SCAN single point with band energies, 3 runs (4 atoms, 3,179 k-points, spin-polarised): from 20 s (bands at 320 k-points) to 22 s (bands at 846 k-points) on 16 vCPUs (AMD EPYC), summing to 62 s.", "BoltzTraP2, band interpolation and Boltzmann transport, 2 runs (4 atoms): 21 s (8 bands, 320 irreducible k-points) and 21 s (9 bands, 846 irreducible k-points) on 4 vCPUs (Intel Xeon).", "Together these used 19 vCPU-minutes."]}}